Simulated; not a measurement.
{"formula": "Nd2Fe15Co2", "space_group": "R-3m", "property": "magnetic ground state among collinear orders", "method": {"name": "r²SCAN", "program": "our DFT code", "known_error": "On metals of V to Ni other than oxides and halides in our tests, it told rightly whether a magnet has a net moment or is an antiferromagnet in 82 of 96, made strong magnets' net moments 14% too large on average, and gave moments to 13 of 22 that have no magnetic order. Its competing phases and elements may have used any of our builds. Put on one zero, their energies agreed within 0.13 meV per atom in nine of ten, but about one magnetic run in fifty ended in another state."}, "notes": ["The moments are spins alone, and a site's is that within a sphere whose radius is about 0.4 of its atom's shortest bond.", "A label such as Fe1 counts that element's sites, in the structure's order.", "Moments that are too large can reverse the polarisation's sign, as they do in iron.", "Nd is calculated as trivalent, with its 4f electrons held in the core, so their moment and levels are left out. Its PAW file is pslibrary's, regenerated with an added f projector that was set by agreement with VASP.", "r²SCAN puts the magnetic metals Cr, Fe and Co too low in energy beside many of their compounds, so one that has been made can seem unstable, most of all where that element is among its competing phases.", "In our tests r²SCAN made most magnetic metals' net moments too large, a few by over half. A weak moment can be several times too large, and even a large one may not be real."], "caution": "Some of these results are doubtful; see the notes after them.", "values": {"magnetic_order_without_4f_moments": "ferromagnetic", "kind_of_order_is_decided_in_this_method": true, "net_moment_without_4f_moments_μB_per_formula_unit": 42.08, "magnetisation_without_4f_moments_T": 1.84, "site_moments_without_4f_moments_μB": {"Nd": -0.36, "Fe1": 2.69, "Fe2": 2.86, "Fe3": 2.83, "Co": 2.05}, "spin_polarisation_at_fermi_level_percent_without_4f_moments": -53, "list_of_orders": [{"order": "parallel spins", "energy_meV_per_magnetic_atom": 0}, {"order": "spins opposed in none of the Co–Co pairs at 2.33 Å, all of the Fe1–Fe3 pairs at 2.46 Å, all of the Fe1–Fe2 pairs at 2.46 Å and none of the Co–Fe3 pairs at 2.64 Å", "energy_meV_per_magnetic_atom": 208}, {"order": "spins opposed in all of the Co–Co pairs at 2.33 Å, none of the Fe1–Fe3 pairs at 2.46 Å, half of the Fe1–Fe2 pairs at 2.46 Å and none of the Co–Fe3 pairs at 2.64 Å", "energy_meV_per_magnetic_atom": 210}]}, "structure": {"cell": {"a": 8.582, "c": 12.562}, "sites": [["Nd", "6c", 0, 0, 0.3401], ["Fe", "9d", 0.5, 0, 0.5], ["Fe", "18f", 0.2916, 0, 0], ["Fe", "18h", 0.1637, 0.8363, 0.1749], ["Co", "6c", 0, 0, 0.0925]], "relaxed_in": "r²SCAN", "starting_structure": "a calculated one from the Materials Project"}, "ground_state": {"method": "r²SCAN", "program": "our DFT code", "energy_above_hull_meV_per_atom": 110}, "notes_on_the_results": {"notes": ["By their coarse meshes of k-points, the list's energies can be several meV off.", "The polarisation is averaged over about 0.1 eV, and is negative since it favours the minority spin.", "The opposed moments on Nd are too small to count in the order's name, and over 0.5 μB they would make it ferrimagnetic.", "This is the lowest state found from 16 collinear starts. The list's distances and energies, per Fe or Co atom, are from rougher runs with fewer k-points, on the structure relaxed from parallel spins. With the two compared states relaxed and with the full k-points, the best other state (spins opposed in all of the Co–Co pairs at 2.33 Å, none of Fe1–Fe3 at 2.46 Å, half of Fe1–Fe2 at 2.46 Å and none of Co–Fe3 at 2.64 Å) lies 171 meV per Fe or Co atom higher. The list leaves out further states, from +254 up."]}}